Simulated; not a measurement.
{"film": "TiSi", "face": "TiSi(210)", "precursor": "Ti(N(CH3)2)3Cp", "co_reactants": ["SiH4", "H2"], "abbreviations": {"CpH": "cyclopentadiene, C5H6", "Cp": "cyclopentadienyl, C5H5"}, "about": "A calculated cycle of thermal atomic layer deposition (ALD), in growth on one face of the film itself, so it says nothing of nucleation on another material. Its values are calculated, and use a measurement only where they say so. The precursor and the process may never have been tried, and volatility wasn't calculated. * marks an adsorbed species, (g) a gas and (s) a solid. Formulas show which atoms are joined, and no multiple bonds.", "caveat": "In rev-vdW-DF2's tests of this slab with Cl, CO and an adatom, a finer k-mesh than the energies' moved an energy of adsorption by up to 0.005 eV (0.3%), a wider cell (where the site was the same) by 0.006 eV (0.4%), and more held layers by 0.03 eV (1.6%), where the percentages are of those energies' mean size.", "series": ["Thermal ALD on TiSi(210) with SiH4 and then H2, in which the metal's precursor changes", "Thermal ALD on TiSi(210) from Ti(N(CH3)2)3Cp, in which the co-reactant changes", "Thermal ALD from Ti(N(CH3)2)3Cp and SiH4 and then H2, in which the film or its face changes"], "conditions": "Ti(N(CH3)2)3Cp at 10 Pa for 2 s, then SiH4 at 100 Pa for 10 s, then H2 at 100 Pa for 10 s, each followed by 5 s in vacuum.", "method": {"slab": "The slab was cut from the crystal at rev-vdW-DF2's lattice (a = 6.520, b = 3.632, c = 4.994 Å), and is 8.2 Å thick, with its lowest 56% of atoms held and Si outermost. In rev-vdW-DF2 it had the lowest surface energy of 38 endings of 9 low-index faces that aren't polar, each in its smallest cell, at chemical potentials midway between those of the film's equilibria with its two neighbouring solids.", "dft": "Plane-wave PAW DFT in our DFT code. Each adsorbed fragment and each step was calculated alone on a slab about 11 to 14 Å wide. Learned potentials proposed poses and paths, and rev-vdW-DF2 gave the structures and the adsorbates' harmonic vibrations. r²SCAN+rVV10, optB88-vdW and RPBE are single points on those. optB88-vdW is close kin to rev-vdW-DF2, so their agreement shows little. RPBE has no dispersion, and can leave a molecule unbound on those structures, which acts as a false barrier to its landing, so its kinetics means little for bulky precursors.", "network": "The steps were listed by rule: the loss of each ligand, the scissions of small fragments, chosen transfers of H and of ligands, and the ways to volatile products. A step outside that list may be faster. A metal complex or silane that any of our cycles doses is taken only in the pose in which it lands, even where a step makes it on the face. Some have a form that is lower by 0.2 to about 2 eV, so such a step can be far too slow. A larger ligand breaks down only by the one or two routes that a rough search with the learned potential PET-MAD found easiest, and takes H in one order. That choice matters: for one Ru precursor, adding other cycles' carbon fragments cut the growth 7 to 600 times, and the precursor's own deposition thousands of times.", "rates": "Harmonic transition-state theory, on the adsorbates' own modes less a saddle's lowest, with those under 50 cm⁻¹ raised to that, and ideal gases with their full entropy. There's no tunnelling, and equivalent paths count once. Diffusion and a molecule's landing in its adsorbed state are assumed to have no barrier. An atom joins or leaves a solid, with no barrier, as a bare adatom. On a flat face a lone one usually lies well above the solid, so the last ligand may leave more easily at a real step or island. A metal atom can also do so with one of the face's O, as at a kink, and in a further run with one halogen. Either can give etching, which may or may not be real. Where DFT's layers of a compound film's own elements, or of Al or Zn, gather into islands, atoms also pass straight between those and the solids, which can speed etching as well as growth, though a step's values are a lone adatom's. Other atoms first have to leave theirs.", "simulation": "Our own mean-field rate equations, with 15 sites a nm² and nothing fitted to measurements, ran from the clean face for up to 100 cycles. Residues can go on building up for thousands, so even a growth that isn't marked as still changing may later fall, or stop. By-products never return, one with a metal, Si or B but no C or H leaves no faster than its vapour pressure in that functional allows (where it isn't also a reactant, and the calculated solids and 100 Pa of O2 can make it up; RPBE's is often many powers of ten above the others', and can give false etching), and the face keeps its structure. In a cycle, residues stay on top and block the face, and a solid that their chemical potentials favour is only noted. The precursor was also run by itself, on the steps that all its cycles on this face share, and once more with its metal's carbides, nitrides, oxides and phosphides free to grow and one atomic layer of the film within reach. Any carbon of its own can also become graphite, with no barrier, in a third such run, and in no other. In those three its own O, and its N except on a nitride, are crowded as its other fragments are. No other solid has a surface of its own, so the model can miss the growth of an oxide that ends a real window. The cycles ended sooner only where they repeated exactly, or were very slow to integrate. Any others are marked as still changing if their deposit varied by over 5% plus 0.005 atoms a nm² in the last 30, unless they swing. A swing's mean can depend on the time steps. The metal and each calculated compound of the film's two elements can grow, with no barrier to nucleation or to mixing, though a bare metal atom reaches a compound only through its pure solid, and one atomic layer of the earlier film can react in each cycle, or in the whole of a reactant's run by itself. Many windows rest on that depth. Si or B that nothing takes up stays adsorbed, so its dose limits itself by assumption. Bare foreign adatoms that are under 1e-20 a site name no solid, unless the face also holds islands of them, or bare carbon chains.", "crowding": "A fragment's binding weakens as in DFT's layers of it, or of one with the same two or more atoms other than H, and steeply beyond the densest, which a small cell can make too sharp for a large ligand. Any other, and NH3, is raised by the layer's spreading pressure times its van der Waals footprint, and if it's volatile by at most its binding. Any attraction in DFT's layers is left out, unless single atoms gather into islands. A gas with a calculated vapour pressure counts as volatile above 1e-4 Pa, a sharp switch that can itself start or stop the growth. Only this cycle's own layers lend their curves, so another cycle on this face may crowd the same fragment differently. A molecule that may lie on top of the layer takes almost no room, so one that evaporates slowly can pile up past a layer. A metal complex's saddle is raised as its reactants are, and any other by the mean of its two sides. There are no hydrogen bonds between unlike species, so NH3 and H2O are hindered too much. In 5678 of our rev-vdW-DF2 calculations of a fragment or a saddle in a layer of another, made after this rule was chosen, the mean rise was 0.52 eV, and 0.80 eV by this rule, whose mean error was 0.50 eV (77% of the rises' mean size). 40% of those layers were of O, CO, Cl or F, and 75% on pure metals. A full layer can jam, since a step's products need their whole size in it, which can give a false lack of growth. Growth can be very sensitive to those sizes: making one residue 7% smaller cut one cycle's a hundredfold, and giving fragments that differ only in H their own sizes, in place of one, moved some onsets by over 200 K, in several functionals alike. The model also assumes that H crowds only H, that bare metal atoms crowd only each other, that a co-reactant's own O, N, halogen, Si, B, Al or Zn species crowd only each other (but for O beside a halide or oxide precursor), and that all the rest crowd each other. In DFT's layers those groups do crowd each other. The assumption stands in for a real layer's defects and for reactions on top of it, so the groups' amounts can add up to more than a real face holds. One further run has a single group. Where a layer was calculated in two cells, and its lone fragment binds more strongly in the wider one than in the narrower, that gain is left out, as is any smaller repulsion."}, "checks_against_measurements": ["This model missed our pass mark against published processes (70% of each outcome right, and temperatures within 50 K, better than guessing their median and 75% in order). So did an earlier version, whose cases guided its changes. It ran at its own doses, on flat faces, and is fitted to no case, but wasn't built blind to any. Growth counted, self-limited or not, at any temperature that the paper tried, unless one foreign solid stayed favoured. The figures are rev-vdW-DF2's. Its new cases are too few for a pass. Of 6 processes that grew the metal, it grew it in 3, but all of those are just old cases with one more dose. In 6 that grew an oxide or a nitride, it grew no metal, but nothing else either. For 7 precursors, its temperatures of decomposition were a mean 219 K from the published ones (42% of the absolute temperature; +162 K with its sign), or 120 K (23%; +40 K) if their carbon can become graphite, against 85 K for guessing their median. Many of the published ones are only upper bounds, and one is disputed. On the old cases, which are no test of the changes, it grew the metal in 19 of the 24 that did (RPBE in 4, and rev-vdW-DF2 in 2 if every adsorbate crowds every other), and wrongly in 3 of the 11 that didn't. It was off by 78 K (16%; +58 K) in 18 lowest reported temperatures of growth, against 47 K for guessing, and by 267 K (50%; +255 K) in 8 of decomposition, or 126 K (24%; +37 K) with graphite, against 86 K. Temperatures outside 50 to 650 °C count as those ends, and without graphite 9 of the 15 precursors didn't decompose below 650 °C. Most of the processes that grew the metal burn the ligands of Ru, Rh or Ir, and none confirms the model's growth from a chloride, or of a silicide or an aluminide.", "The model also missed our pass mark on published processes for Co, Cu, Ni, Pt, W and four nitrides, with no silicide or aluminide among them. They were listed beforehand, but the model was then changed after runs on closely related cycles, and a few weren't calculated. In rev-vdW-DF2 it grew the metal in 13 of 15 that did (7 if every adsorbate crowds every other, and 4 in RPBE), though two of those were only a Cu precursor's own decomposition. The count stayed at 13 until more of nitrogen's steps were added, which made it 14, but that came after these results had been seen, so the gain is no test. It grew the metal in just 2 of 12 more that had been set aside as poorer tests. It grew a conducting nitride in 2 of 10 that did, and only from 450 °C. Of 28 that gave an oxide, another nitride or nothing, it wrongly grew the conductor in 11 (4 with that crowding), and nothing in 14. With O₂ or O₃ as the only co-reactant, all 12 processes of Co, Cu, Ni and W really gave oxides, but it gave the metal in 7. It was off by a mean 122 K (23% of the absolute temperature; +89 K with its sign) in 11 lowest reported temperatures of growth, most of all on the nitrides, against 79 K for guessing their median. In 11 temperatures of decomposition, many only bounds and none on Cu or Ni, it was off by 264 K (51%; +264 K), or 135 K (26%; +84 K) with graphite, against 66 K. Those figures count as 650 °C the 2 that didn't grow below that, and the 7 that didn't decompose (1 with graphite).", "Against the tabulated enthalpies of 26 whole reactions of 12 precursors (halides, carbonyls and RuO₄), for each molecule of precursor, the mean absolute error was 1.57 eV (47% of the mean size) in rev-vdW-DF2, 1.59 (47%) in r²SCAN+rVV10, 1.94 (57%) in optB88-vdW and 1.76 (52%) in RPBE. Every one was too far uphill in every method, so the methods' spread doesn't show this error. VASP repeated three of them in all but RPBE, and was a further 0.05 to 0.36 eV uphill (2% to 13% of the error). In rev-vdW-DF2, 93 differences between them of over 0.3 eV (5.1 on average) were 15% off, and 95% had the right sign. So rev-vdW-DF2 missed our pass mark (0.5 eV and 15%). For 3 that burn two precursors' ligands, the mean absolute error was 5.53 eV (8.9% of the mean size) in rev-vdW-DF2, 4.46 (7.1%) in r²SCAN+rVV10, 5.67 (9.1%) in optB88-vdW and 4.88 (7.8%) in RPBE. So rev-vdW-DF2 missed our pass mark (the same).", "Against 15 barriers of small molecules on Ru, Rh, Ir and NiAl, derived from measurements (three are those of functionals that match molecular beams, one of them RPBE), the mean absolute error was 0.41 eV (46% of the mean size) in rev-vdW-DF2, 0.50 (55%) in r²SCAN+rVV10, 0.35 (39%) in optB88-vdW and 0.16 (18%) in RPBE. On average rev-vdW-DF2 put the 7 from the gas 0.56 eV (77%) too low, the 5 splittings on the surface 0.29 eV (31%) too low and the 3 recombinations 0.28 eV (22%) too high. In rev-vdW-DF2, 29 differences between them of over 0.2 eV (0.87 on average) were 58% off, and 86% had the right sign. So rev-vdW-DF2 missed our pass mark (0.2 eV and 25%, with differences under 50% off and 85% right in sign). RPBE met it. Trends between faces are barely tested. No measured case had a halogen, a precursor or a large ligand, or was on Mo or a silicide.", "Against 9 binding energies of H, O and small molecules on Ru, Rh and Ir, derived from measurements, the mean absolute error was 0.33 eV (29% of the mean size) in rev-vdW-DF2, 0.49 (43%) in r²SCAN+rVV10, 0.33 (29%) in optB88-vdW and 0.29 (25%) in RPBE. In rev-vdW-DF2, all of them were too strong. RPBE's error is mostly that of NH₃ and two alkanes, which it binds too weakly or not at all. In rev-vdW-DF2, 7 differences between them of over 0.2 eV (0.61 on average) were 25% off, and 100% had the right sign. So rev-vdW-DF2 missed our pass mark (0.2 eV and 25%, with differences under 50% off and 85% right in sign). Trends between faces are barely tested. No measured case had a halogen, a precursor or a large ligand, or was on Mo or a compound."], "this_network": {"fragments": 87, "steps": {"with a saddle": 125, "with an estimated top": 5}, "layers": 18}, "how_steps_are_given": "Each functional's list is the reaction energy and the barrier (electronic, in eV), and log10 of the rate constant per second at 200, 300 and 400 °C. All are for the bare face, and count from reactants that lie apart, so crowding changes them. A rate is the constant times each reactant's coverage, and a landing's is for one site at its dose's pressure. The bonds and the prefactor are rev-vdW-DF2's, and the prefactor goes with the electronic barrier at 300 °C. The lists of fastest steps rank only scissions, chosen transfers and desorption, and not additions or most other reverse steps, which may be faster.", "cycle": {"simulation": "rev-vdW-DF2's at 450 °C", "outcome": "self-limited growth, off the film's composition, with solid SiC favoured", "its last cycle's balance for each Ti atom, to two figures, without traces but with side reactions, which an endless supply of gas can make huge": "Ti(N(CH3)2)3Cp(g) + 2 SiH4(g) → TiSi2(s) + 0.076 CpH(g) + 0.099 CH3NCH2(g) + 1.1 C2H4(g) + 0.82 C2H2(g) + 2.8 HCN(g) + 3.1 H2(g) + 0.05 N2(g) + 3.7 CH4(g)", "route": "One closed route along that cycle's net flows, for one unit of TiSi2. Others run beside it, so its net reaction needn't be the balance. On balance this route takes up no H2.", "net": {"reaction": "Ti(N(CH3)2)3Cp(g) + 2 SiH4(g) → TiSi2(s) + C2H4(g) + 3 HCN(g) + 6 CH4(g)", "electronic energy, and free energy at 200, 300 and 400 °C with each gas at 1 bar, in eV": {"rev-vdW-DF2": [0.54, -4.41, -5.43, -6.43], "r²SCAN+rVV10": [0.67, -4.28, -5.3, -6.3], "optB88-vdW": [0.87, -4.09, -5.1, -6.1], "RPBE": [-1.36, -6.32, -7.34, -8.34]}, "agreement": "The functionals agree on the sign at 300 °C, where they differ by up to 2.24 eV, or 39% of its mean size.", "by_other_methods": {"about": "Enthalpy at 298 K, partly from measurement. The gases and the solid's free atoms are in each method, in Gaussians, with rev-vdW-DF2's vibrations. The atoms condense by their elements' measured enthalpies of sublimation (CRC Handbook, 2000), and a compound forms from its elements in rev-vdW-DF2. It has no spin–orbit coupling, whose lowering of a heavy atom would put deposition further downhill. No rate or simulation uses it. Against the tabulated enthalpies of 12 reductions of gaseous halides and oxides by H₂, the mean absolute error was 0.46 eV (20% of the mean size) in ωB97M-V, 0.55 (23%) in ωB97M(2) and 0.35 (15%) in CCSD(T). So ωB97M-V missed our pass mark (0.5 eV and 15%). On the 26 reactions by which the slabs' methods were checked, the mean absolute error was 0.72 eV (21% of the mean size) in ωB97M-V, 0.85 (25%) in ωB97M(2) and 0.32 (9.4%) in CCSD(T). On the 3 that burn ligands, the mean absolute error was 1.68 eV (2.7% of the mean size) in ωB97M-V, 1.68 (2.7%) in ωB97M(2) and 0.32 (2.1%) in CCSD(T) (on the 1 that gave a value). No scored case had Rh or Ir.", "enthalpy_at_25_°C_eV": {"CCSD(T)": -0.68, "ωB97M-V": -0.97, "ωB97M(2)": -0.71}}}, "doses": [{"dose": "Ti(N(CH3)2)3Cp", "sum": "Ti(N(CH3)2)3Cp(g) + 2 Si* → TiSi2(s) + 3 HCN(g) + 10 H2(g) + 4 C2*", "steps": [{"step": "Ti(N(CH3)2)3Cp(g) → Ti(N(CH3)2)3(Cp)*", "rev-vdW-DF2": [-1.19, 0.0, 3.7, 3.7, 3.6], "r²SCAN+rVV10": [-1.27, 0.0, 3.7, 3.7, 3.6], "optB88-vdW": [-1.34, 0.0, 3.7, 3.7, 3.6], "RPBE": [0.47, 0.47, -8.3, -7.3, -6.5]}, {"step": "Ti(N(CH3)2)3(Cp)* → Ti(cyclo[CCHCHCHCH])(N(CH3)2)3* + H*", "rev-vdW-DF2": [-1.15, 0.47, 9.0, 9.6, 10.0], "r²SCAN+rVV10": [-1.1, 0.65, 7.0, 8.0, 8.6], "optB88-vdW": [-0.99, 0.58, 7.9, 8.7, 9.2], "RPBE": [-0.08, 1.29, 0.2, 2.3, 3.9], "bonds_at_the_saddle": "C–H 1.50 Å", "log10_prefactor": 13.7}, {"step": "Ti(cyclo[CCHCHCHCH])(N(CH3)2)3* → Ti(N(CH3)2)3* + cyclo[CCHCHCHCH]*", "rev-vdW-DF2": [-0.54, 0.95, 1.9, 3.7, 4.9], "r²SCAN+rVV10": [-0.56, 0.99, 1.5, 3.3, 4.6], "optB88-vdW": [-0.51, 0.95, 1.9, 3.7, 4.9], "RPBE": [-0.48, 0.86, 2.8, 4.4, 5.6], "bonds_at_the_saddle": "Ti–C 3.54 Å", "log10_prefactor": 12.0}, {"step": "Ti(N(CH3)2)3* → Ti(N(CH3)2)2* + N(CH3)2*", "rev-vdW-DF2": [0.4, 0.94, 4.4, 6.2, 7.4], "r²SCAN+rVV10": [0.5, 0.96, 4.3, 6.0, 7.3], "optB88-vdW": [0.51, 0.92, 4.6, 6.3, 7.5], "RPBE": [0.48, 0.66, 7.4, 8.6, 9.5], "bonds_at_the_saddle": "Ti–N 3.58 Å", "log10_prefactor": 14.5}, {"step": "Ti(N(CH3)2)2* → Ti(CH3NCH2)(N(CH3)2)* + H*", "rev-vdW-DF2": [0.11, 0.67, 7.0, 8.0, 8.8], "r²SCAN+rVV10": [0.1, 0.73, 6.3, 7.5, 8.3], "optB88-vdW": [0.11, 0.69, 6.7, 7.8, 8.6], "RPBE": [0.21, 0.76, 6.0, 7.2, 8.0], "bonds_at_the_saddle": "C–H 1.65 Å", "log10_prefactor": 13.9}, {"step": "Ti(CH3NCH2)(N(CH3)2)* → Ti(N(CH3)2)* + CH3NCH2*", "rev-vdW-DF2": [1.0, 1.34, -1.3, 1.2, 3.0], "r²SCAN+rVV10": [1.05, 1.42, -2.2, 0.4, 2.3], "optB88-vdW": [1.09, 1.32, -1.2, 1.3, 3.1], "RPBE": [1.13, 1.26, -0.5, 1.9, 3.5], "bonds_at_the_saddle": "Ti–N 3.58 Å", "log10_prefactor": 13.0}, {"step": "cyclo[CCHCHCHCH]* → CHCHCHCHC*", "rev-vdW-DF2": [0.34, 1.72, -4.0, -0.9, 1.2], "r²SCAN+rVV10": [0.31, 1.78, -4.6, -1.4, 0.8], "optB88-vdW": [0.35, 1.73, -4.1, -1.0, 1.2], "RPBE": [0.53, 1.82, -5.0, -1.8, 0.5], "bonds_at_the_saddle": "C–C 2.02 Å", "log10_prefactor": 14.2}, {"step": "CHCHCHCHC* → CHCHCHC* + CH*", "rev-vdW-DF2": [0.0, 1.21, 1.0, 3.2, 4.7], "r²SCAN+rVV10": [-0.05, 1.23, 0.8, 3.0, 4.5], "optB88-vdW": [0.01, 1.23, 0.8, 2.9, 4.5], "RPBE": [0.06, 1.28, 0.2, 2.5, 4.1], "bonds_at_the_saddle": "C–C 2.21 Å", "log10_prefactor": 13.8}, {"step": "Ti(N(CH3)2)* → Ti(CH3NCH2)* + H*", "rev-vdW-DF2": [0.21, 0.72, 5.8, 6.9, 7.6], "r²SCAN+rVV10": [0.34, 0.87, 4.3, 5.6, 6.6], "optB88-vdW": [0.29, 0.84, 4.6, 5.8, 6.8], "RPBE": [0.39, 0.89, 4.0, 5.4, 6.4], "bonds_at_the_saddle": "C–H 1.53 Å", "log10_prefactor": 13.2}, {"step": "Ti(CH3NCH2)* → Ti* + CH3NCH2*", "rev-vdW-DF2": [0.77, 1.25, 0.2, 2.4, 4.0], "r²SCAN+rVV10": [0.71, 1.2, 0.6, 2.8, 4.4], "optB88-vdW": [0.83, 1.24, 0.2, 2.5, 4.1], "RPBE": [0.93, 1.32, -0.6, 1.8, 3.5], "bonds_at_the_saddle": "Ti–N 3.20 Å", "log10_prefactor": 13.4}, {"step": "CHCHCHC* → CHCHC* + CH*", "rev-vdW-DF2": [0.58, 1.67, -3.8, -0.8, 1.3], "r²SCAN+rVV10": [0.54, 1.78, -5.0, -1.8, 0.5], "optB88-vdW": [0.54, 1.62, -3.3, -0.4, 1.7], "RPBE": [0.61, 1.73, -4.4, -1.3, 0.9], "bonds_at_the_saddle": "C–C 2.14 Å", "log10_prefactor": 13.9}, {"step": "N(CH3)2* → CH3NCH2* + H*", "rev-vdW-DF2": [0.1, 0.96, 4.1, 5.6, 6.7], "r²SCAN+rVV10": [0.16, 1.05, 3.1, 4.8, 6.0], "optB88-vdW": [0.2, 1.04, 3.2, 4.9, 6.1], "RPBE": [0.38, 1.08, 2.8, 4.5, 5.8], "bonds_at_the_saddle": "C–H 1.74 Å", "log10_prefactor": 14.1}, {"step": "CH3NCH2* → CH3NCH* + H*", "times": "3", "rev-vdW-DF2": [0.25, 0.74, 6.5, 7.7, 8.5], "r²SCAN+rVV10": [0.25, 0.79, 5.9, 7.2, 8.1], "optB88-vdW": [0.21, 0.77, 6.1, 7.4, 8.2], "RPBE": [0.33, 0.79, 5.9, 7.2, 8.1], "bonds_at_the_saddle": "C–H 1.62 Å", "log10_prefactor": 14.1}, {"step": "CH3NCH* → CH3N* + CH*", "times": "3", "rev-vdW-DF2": [-0.82, 0.83, 5.3, 6.7, 7.8], "r²SCAN+rVV10": [-0.94, 0.84, 5.2, 6.6, 7.7], "optB88-vdW": [-0.85, 0.86, 4.9, 6.4, 7.5], "RPBE": [-0.77, 0.94, 4.1, 5.7, 6.9], "bonds_at_the_saddle": "C–N 1.86 Å", "log10_prefactor": 14.0}, {"step": "CHCHC* → CHC* + CH*", "rev-vdW-DF2": [0.64, 1.4, -0.9, 1.6, 3.3], "r²SCAN+rVV10": [0.58, 1.43, -1.3, 1.3, 3.1], "optB88-vdW": [0.61, 1.38, -0.8, 1.7, 3.4], "RPBE": [0.66, 1.38, -0.8, 1.7, 3.4], "bonds_at_the_saddle": "C–C 2.10 Å", "log10_prefactor": 13.9}, {"step": "CH3N* → CH2N* + H*", "times": "3", "rev-vdW-DF2": [0.53, 0.76, 5.7, 6.9, 7.7], "r²SCAN+rVV10": [0.58, 0.83, 5.0, 6.3, 7.2], "optB88-vdW": [0.56, 0.83, 5.0, 6.3, 7.2], "RPBE": [0.72, 0.91, 4.2, 5.6, 6.7], "bonds_at_the_saddle": "C–H 1.82 Å", "log10_prefactor": 13.6}, {"step": "CH2N* → HCN* + H*", "times": "3", "rev-vdW-DF2": [0.5, 1.3, 0.5, 2.7, 4.2], "r²SCAN+rVV10": [0.51, 1.4, -0.6, 1.8, 3.5], "optB88-vdW": [0.59, 1.4, -0.6, 1.8, 3.4], "RPBE": [0.67, 1.41, -0.7, 1.7, 3.4], "bonds_at_the_saddle": "C–H 1.58 Å", "log10_prefactor": 14.1}, {"step": "HCN* → HCN(g)", "times": "3", "rev-vdW-DF2": [1.82, 1.82, -1.8, 1.5, 3.8], "r²SCAN+rVV10": [1.92, 1.92, -2.9, 0.6, 3.0], "optB88-vdW": [1.73, 1.73, -0.8, 2.3, 4.5], "RPBE": [0.95, 0.95, 7.5, 9.2, 10.4], "log10_prefactor": 17.5}, {"step": "Ti* → Ti(s)", "reaction_energy_eV": {"rev-vdW-DF2": -1.12, "r²SCAN+rVV10": -0.99, "optB88-vdW": -1.12, "RPBE": -1.08}}, {"step": "1/2 Ti(s) + Si* → 1/2 TiSi2(s)", "times": "2", "reaction_energy_eV": {"rev-vdW-DF2": -1.04, "r²SCAN+rVV10": -1.15, "optB88-vdW": -0.98, "RPBE": -1.05}}, {"step": "CHC* → C2* + H*", "times": "7", "rev-vdW-DF2": [0.46, 1.13, 2.4, 4.3, 5.6], "r²SCAN+rVV10": [0.48, 1.2, 1.7, 3.7, 5.1], "optB88-vdW": [0.48, 1.19, 1.8, 3.8, 5.2], "RPBE": [0.57, 1.21, 1.5, 3.5, 5.0], "bonds_at_the_saddle": "C–H 1.52 Å", "log10_prefactor": 14.2}, {"step": "C2* → 2 C*", "times": "3", "note": "Its top isn't a converged saddle, but is held where a learned potential's was.", "rev-vdW-DF2": [0.84, 1.54, -2.5, 0.3, 2.2], "r²SCAN+rVV10": [1.05, 1.76, -4.9, -1.7, 0.6], "optB88-vdW": [0.7, 1.42, -1.2, 1.3, 3.1], "RPBE": [1.04, 1.62, -3.4, -0.4, 1.6], "log10_prefactor": 13.8}, {"step": "CH* + C* → CHC*", "times": "6", "rev-vdW-DF2": [-0.58, 0.5, 8.0, 8.8, 9.5], "r²SCAN+rVV10": [-0.63, 0.67, 6.1, 7.3, 8.2], "optB88-vdW": [-0.47, 0.52, 7.8, 8.7, 9.3], "RPBE": [-0.68, 0.53, 7.6, 8.5, 9.2], "bonds_at_the_saddle": "C–C 2.27 Å", "log10_prefactor": 13.2}, {"step": "2 H* → H2*", "times": "10", "rev-vdW-DF2": [0.11, 0.74, 6.3, 7.6, 8.5], "r²SCAN+rVV10": [0.14, 0.79, 5.8, 7.2, 8.2], "optB88-vdW": [0.07, 0.74, 6.3, 7.6, 8.6], "RPBE": [-0.01, 0.69, 6.8, 8.0, 8.9], "bonds_at_the_saddle": "H–H 1.36 Å", "log10_prefactor": 14.1}, {"step": "H2* → H2(g)", "times": "10", "rev-vdW-DF2": [0.38, 0.38, 11.3, 11.9, 12.2], "r²SCAN+rVV10": [0.42, 0.42, 10.9, 11.5, 12.0], "optB88-vdW": [0.36, 0.36, 11.6, 12.1, 12.4], "RPBE": [0.17, 0.17, 13.0, 13.1, 13.1], "log10_prefactor": 15.2}]}, {"dose": "SiH4", "sum": "2 SiH4(g) → 4 H2(g) + 2 Si*", "steps": [{"step": "SiH4(g) → SiH4*", "times": "2", "rev-vdW-DF2": [-1.13, 0.0, 5.2, 5.1, 5.1], "r²SCAN+rVV10": [-1.2, 0.0, 5.2, 5.1, 5.1], "optB88-vdW": [-1.04, 0.0, 5.2, 5.1, 5.1], "RPBE": [-0.48, 0.0, 5.2, 5.1, 5.1]}, {"step": "SiH4* → SiH3* + H*", "times": "2", "rev-vdW-DF2": [-0.07, 0.27, 11.2, 11.6, 11.9], "r²SCAN+rVV10": [-0.09, 0.32, 10.7, 11.2, 11.5], "optB88-vdW": [-0.02, 0.3, 10.9, 11.4, 11.7], "RPBE": [0.03, 0.3, 11.0, 11.4, 11.7], "bonds_at_the_saddle": "Si–H 2.15 Å", "log10_prefactor": 14.0}, {"step": "SiH3* → SiH2* + H*", "times": "2", "rev-vdW-DF2": [0.07, 0.23, 11.3, 11.6, 11.9], "r²SCAN+rVV10": [0.11, 0.27, 10.8, 11.2, 11.6], "optB88-vdW": [0.09, 0.26, 10.9, 11.3, 11.6], "RPBE": [0.13, 0.25, 11.0, 11.4, 11.7], "bonds_at_the_saddle": "Si–H 1.98 Å", "log10_prefactor": 13.6}, {"step": "SiH2* → SiH* + H*", "times": "2", "rev-vdW-DF2": [0.24, 0.61, 7.6, 8.7, 9.4], "r²SCAN+rVV10": [0.31, 0.66, 7.2, 8.3, 9.1], "optB88-vdW": [0.26, 0.64, 7.3, 8.4, 9.2], "RPBE": [0.34, 0.63, 7.5, 8.6, 9.3], "bonds_at_the_saddle": "Si–H 2.12 Å", "log10_prefactor": 14.1}, {"step": "SiH* → Si* + H*", "times": "2", "rev-vdW-DF2": [-0.08, 0.28, 10.8, 11.2, 11.5], "r²SCAN+rVV10": [-0.12, 0.32, 10.4, 10.9, 11.3], "optB88-vdW": [-0.01, 0.36, 9.9, 10.5, 10.9], "RPBE": [-0.06, 0.32, 10.3, 10.8, 11.2], "bonds_at_the_saddle": "Si–H 2.03 Å", "log10_prefactor": 13.7}, {"step": "2 H* → H2*", "times": "4", "values": "as above"}, {"step": "H2* → H2(g)", "times": "4", "values": "as above"}]}, {"dose": "H2", "sum": "14 H2(g) + 4 C2* → C2H4(g) + 6 CH4(g)", "steps": [{"step": "H2(g) → H2*", "times": "14", "rev-vdW-DF2": [-0.38, 0.0, 5.8, 5.7, 5.7], "r²SCAN+rVV10": [-0.42, 0.0, 5.8, 5.7, 5.7], "optB88-vdW": [-0.36, 0.0, 5.8, 5.7, 5.7], "RPBE": [-0.17, 0.0, 5.1, 5.0, 5.0]}, {"step": "H2* → 2 H*", "times": "14", "rev-vdW-DF2": [-0.11, 0.64, 7.4, 8.4, 9.1], "r²SCAN+rVV10": [-0.14, 0.65, 7.3, 8.3, 9.0], "optB88-vdW": [-0.07, 0.67, 7.1, 8.1, 8.8], "RPBE": [0.01, 0.71, 6.7, 7.8, 8.6], "bonds_at_the_saddle": "H–H 1.36 Å", "log10_prefactor": 14.0}, {"step": "C2* + H* → CHC*", "times": "4", "rev-vdW-DF2": [-0.46, 0.67, 6.3, 7.5, 8.4], "r²SCAN+rVV10": [-0.48, 0.72, 5.8, 7.1, 8.0], "optB88-vdW": [-0.48, 0.71, 5.9, 7.2, 8.1], "RPBE": [-0.57, 0.64, 6.6, 7.7, 8.6], "bonds_at_the_saddle": "C–H 1.52 Å", "log10_prefactor": 13.4}, {"step": "CHC* + H* → C2H2*", "times": "3", "rev-vdW-DF2": [-0.61, 0.74, 5.6, 7.0, 7.9], "r²SCAN+rVV10": [-0.65, 0.8, 5.0, 6.4, 7.5], "optB88-vdW": [-0.61, 0.77, 5.3, 6.7, 7.7], "RPBE": [-0.71, 0.69, 6.2, 7.4, 8.3], "bonds_at_the_saddle": "C–H 1.56 Å", "log10_prefactor": 13.5}, {"step": "C2H2* → 2 CH*", "times": "3", "rev-vdW-DF2": [0.45, 1.34, -0.1, 2.3, 4.0], "r²SCAN+rVV10": [0.38, 1.39, -0.7, 1.8, 3.6], "optB88-vdW": [0.38, 1.33, 0.0, 2.3, 4.0], "RPBE": [0.45, 1.37, -0.4, 2.0, 3.7], "bonds_at_the_saddle": "C–C 2.15 Å", "log10_prefactor": 14.1}, {"step": "CHC* + H* → CH2C*", "rev-vdW-DF2": [-0.31, 0.71, 5.9, 7.3, 8.2], "r²SCAN+rVV10": [-0.31, 0.75, 5.5, 6.9, 7.9], "optB88-vdW": [-0.38, 0.73, 5.8, 7.1, 8.1], "RPBE": [-0.53, 0.65, 6.6, 7.9, 8.7], "bonds_at_the_saddle": "C–H 1.56 Å", "log10_prefactor": 13.5}, {"step": "CH2C* + H* → CH2CH*", "rev-vdW-DF2": [-0.3, 0.55, 7.5, 8.6, 9.3], "r²SCAN+rVV10": [-0.34, 0.6, 7.0, 8.1, 8.9], "optB88-vdW": [-0.31, 0.57, 7.3, 8.4, 9.1], "RPBE": [-0.37, 0.52, 7.9, 8.8, 9.5], "bonds_at_the_saddle": "C–H 1.73 Å", "log10_prefactor": 13.4}, {"step": "CH2CH* + H* → C2H4*", "rev-vdW-DF2": [0.16, 0.96, 2.6, 4.5, 5.8], "r²SCAN+rVV10": [0.15, 1.01, 2.2, 4.1, 5.5], "optB88-vdW": [0.14, 0.97, 2.6, 4.4, 5.7], "RPBE": [0.02, 0.85, 3.9, 5.5, 6.7], "bonds_at_the_saddle": "C–H 1.48 Å", "log10_prefactor": 13.0}, {"step": "C2H4* → C2H4(g)", "rev-vdW-DF2": [0.77, 0.77, 8.7, 10.0, 11.0], "r²SCAN+rVV10": [0.85, 0.85, 7.8, 9.3, 10.4], "optB88-vdW": [0.72, 0.72, 9.2, 10.5, 11.4], "RPBE": [0.0, 0.0, 13.0, 13.1, 13.1], "log10_prefactor": 16.8}, {"step": "CH* + H* → CH2*", "times": "6", "rev-vdW-DF2": [-0.31, 0.65, 6.4, 7.6, 8.5], "r²SCAN+rVV10": [-0.3, 0.73, 5.5, 6.9, 7.9], "optB88-vdW": [-0.31, 0.7, 5.9, 7.2, 8.1], "RPBE": [-0.37, 0.62, 6.8, 7.9, 8.7], "bonds_at_the_saddle": "C–H 1.65 Å", "log10_prefactor": 13.3}, {"step": "CH2* + H* → CH3*", "times": "6", "rev-vdW-DF2": [0.0, 0.87, 4.0, 5.6, 6.8], "r²SCAN+rVV10": [0.0, 0.96, 3.1, 4.9, 6.1], "optB88-vdW": [-0.01, 0.9, 3.7, 5.4, 6.5], "RPBE": [-0.13, 0.82, 4.6, 6.1, 7.2], "bonds_at_the_saddle": "C–H 1.71 Å", "log10_prefactor": 13.3}, {"step": "CH3* + H* → CH4*", "times": "6", "rev-vdW-DF2": [-0.4, 0.74, 6.3, 7.7, 8.6], "r²SCAN+rVV10": [-0.43, 0.77, 5.9, 7.4, 8.4], "optB88-vdW": [-0.48, 0.7, 6.7, 8.0, 8.9], "RPBE": [-0.74, 0.55, 8.2, 9.3, 10.0], "bonds_at_the_saddle": "C–H 1.69 Å", "log10_prefactor": 14.1}, {"step": "CH4* → CH4(g)", "times": "6", "rev-vdW-DF2": [0.25, 0.25, 12.0, 12.2, 12.4], "r²SCAN+rVV10": [0.29, 0.29, 11.5, 11.9, 12.1], "optB88-vdW": [0.27, 0.27, 11.7, 12.1, 12.3], "RPBE": [-0.12, 0.0, 13.0, 13.1, 13.1], "log10_prefactor": 14.4}]}]}, "competing_reactions": {"fastest_steps_of_each_reactant_and_ligand": {"Ti(N(CH3)2)3(Cp)*": [{"step": "Ti(N(CH3)2)3(Cp)* → Ti(cyclo[CCHCHCHCH])(N(CH3)2)3* + H*", "values": "as above"}, {"step": "Ti(N(CH3)2)3(Cp)* → Ti(N(CH3)2)3Cp(g)", "rev-vdW-DF2": [1.19, 1.19, 7.4, 9.5, 10.9], "r²SCAN+rVV10": [1.27, 1.27, 6.5, 8.7, 10.3], "optB88-vdW": [1.34, 1.34, 5.8, 8.1, 9.8], "RPBE": [-0.47, 0.0, 13.0, 13.1, 13.1], "log10_prefactor": 19.9}, {"step": "Ti(N(CH3)2)3(Cp)* → Ti(N(CH3)2)3* + (Cp)*", "rev-vdW-DF2": [-1.64, 0.66, 5.4, 6.6, 7.5], "r²SCAN+rVV10": [-1.59, 0.75, 4.5, 5.9, 6.9], "optB88-vdW": [-1.54, 0.66, 5.4, 6.6, 7.5], "RPBE": [-0.86, 1.24, -0.8, 1.6, 3.2], "bonds_at_the_saddle": "Ti–C 2.48 Å", "log10_prefactor": 12.4}], "SiH4*": [{"step": "SiH4* → SiH3* + H*", "values": "as above"}, {"step": "SiH4* → SiH4(g)", "rev-vdW-DF2": [1.13, 1.13, 4.7, 6.7, 8.1], "r²SCAN+rVV10": [1.2, 1.2, 4.1, 6.2, 7.6], "optB88-vdW": [1.04, 1.04, 5.8, 7.6, 8.8], "RPBE": [0.48, 0.48, 11.7, 12.5, 13.0], "log10_prefactor": 16.7}], "H2*": [{"step": "H2* → H2(g)", "values": "as above"}, {"step": "H2* → 2 H*", "values": "as above"}], "N(CH3)2*": [{"step": "N(CH3)2* → CH3NCH2* + H*", "values": "as above"}], "(Cp)*": [{"step": "(Cp)* → cyclo[CCHCHCHCH]* + H*", "rev-vdW-DF2": [-0.05, 1.41, -0.4, 1.9, 3.5], "r²SCAN+rVV10": [-0.07, 1.51, -1.5, 1.0, 2.7], "optB88-vdW": [0.05, 1.56, -2.0, 0.5, 2.4], "RPBE": [0.29, 1.73, -3.8, -0.9, 1.1], "bonds_at_the_saddle": "C–H 1.61 Å", "log10_prefactor": 14.3}]}, "the_precursor_alone": {"about": "One dose and purge of the precursor on the clean face at 400 °C, in rev-vdW-DF2's simulation.", "gases_given_off_less_taken_up_per_nm2": {"H2(g)": 6.8, "Ti(N(CH3)2)3Cp(g)": -0.64, "HCN(g)": 0.076, "CH3NCH2(g)": 0.024, "HN(CH3)2(g)": 0.015}, "left_on_each_nm2": {"C2*": 2.9, "N*": 1.8, "CHCHCHC*": 0.2, "Si*": 0.14, "CHCHC*": 0.13}, "one_of_its_routes": "4 TiSi(s) + Ti(N(CH3)2)3Cp(g) → Ti5Si4(s) + CHCHCHC* + 10 H2(g) + 7/2 C2* + 3 N*", "steps": [{"step": "Ti(N(CH3)2)3Cp(g) → Ti(N(CH3)2)3(Cp)*", "values": "as above"}, {"step": "Ti(N(CH3)2)3(Cp)* → Ti(cyclo[CCHCHCHCH])(N(CH3)2)3* + H*", "values": "as above"}, {"step": "Ti(cyclo[CCHCHCHCH])(N(CH3)2)3* → Ti(N(CH3)2)3* + cyclo[CCHCHCHCH]*", "values": "as above"}, {"step": "Ti(N(CH3)2)3* → Ti(N(CH3)2)2* + N(CH3)2*", "values": "as above"}, {"step": "Ti(N(CH3)2)2* → Ti(CH3NCH2)(N(CH3)2)* + H*", "values": "as above"}, {"step": "Ti(CH3NCH2)(N(CH3)2)* → Ti(N(CH3)2)* + CH3NCH2*", "values": "as above"}, {"step": "cyclo[CCHCHCHCH]* → CHCHCHCHC*", "values": "as above"}, {"step": "CHCHCHCHC* → CHCHCHC* + CH*", "values": "as above"}, {"step": "Ti(N(CH3)2)* → Ti(CH3NCH2)* + H*", "values": "as above"}, {"step": "Ti(CH3NCH2)* → Ti* + CH3NCH2*", "values": "as above"}, {"step": "N(CH3)2* → CH3NCH2* + H*", "values": "as above"}, {"step": "CH3NCH2* → CH3NCH* + H*", "times": "3", "values": "as above"}, {"step": "CH3NCH* → CH3N* + CH*", "times": "3", "values": "as above"}, {"step": "CH3N* → CH2N* + H*", "times": "3", "values": "as above"}, {"step": "CH2N* → HCN* + H*", "times": "3", "values": "as above"}, {"step": "HCN* → CH* + N*", "times": "3", "rev-vdW-DF2": [-0.57, 0.91, 4.1, 5.7, 6.8], "r²SCAN+rVV10": [-0.67, 0.95, 3.6, 5.3, 6.5], "optB88-vdW": [-0.67, 0.87, 4.4, 6.0, 7.0], "RPBE": [-0.58, 0.9, 4.1, 5.7, 6.9], "bonds_at_the_saddle": "C–N 1.95 Å", "log10_prefactor": 13.6}, {"step": "Ti* → Ti(s)", "values": "as above"}, {"step": "2 H* → H2*", "times": "10", "values": "as above"}, {"step": "H2* → H2(g)", "times": "10", "values": "as above"}, {"step": "5 TiSi(s) → Ti5Si4(s) + Si*", "times": "4/5", "reaction_energy_eV": {"rev-vdW-DF2": 0.77, "r²SCAN+rVV10": 0.93, "optB88-vdW": 0.72, "RPBE": 0.78}}, {"step": "1/2 Ti(s) + Si* → 1/2 TiSi2(s)", "times": "2", "values": "as above"}, {"step": "5/6 TiSi2(s) → 1/6 Ti5Si4(s) + Si*", "times": "6/5", "reaction_energy_eV": {"rev-vdW-DF2": 0.4, "r²SCAN+rVV10": 0.43, "optB88-vdW": 0.32, "RPBE": 0.41}}, {"step": "CHC* → C2* + H*", "times": "7", "values": "as above"}, {"step": "C2* → 2 C*", "times": "7/2", "values": "as above"}, {"step": "CH* + C* → CHC*", "times": "7", "values": "as above"}]}, "by_thermodynamics": {"about": "Each reactant's most favourable overall reaction by itself or with the film, whatever its rate, among the calculated solids and this network's gases, by rev-vdW-DF2's free energy at 300 °C.", "Ti(N(CH3)2)3Cp": {"reaction": "26 TiSi(s) + Ti(N(CH3)2)3Cp(g) → 13 TiSi2(s) + 11 TiC(s) + 3 TiN(s) + 23/2 H2(g)", "electronic energy, and free energy at 200, 300 and 400 °C with each gas at 1 bar, in eV": {"rev-vdW-DF2": [-9.34, -17.86, -19.06, -20.28], "r²SCAN+rVV10": [-8.44, -16.96, -18.16, -19.38], "optB88-vdW": [-9.02, -17.53, -18.74, -19.95], "RPBE": [-3.68, -12.2, -13.4, -14.62]}, "agreement": "The functionals agree on the sign at 300 °C, where they differ by up to 5.66 eV, or 33% of its mean size."}, "SiH4": {"reaction": "TiSi(s) + SiH4(g) → TiSi2(s) + 2 H2(g)", "electronic energy, and free energy at 200, 300 and 400 °C with each gas at 1 bar, in eV": {"rev-vdW-DF2": [-0.32, -0.86, -0.96, -1.06], "r²SCAN+rVV10": [-0.2, -0.74, -0.84, -0.94], "optB88-vdW": [-0.1, -0.64, -0.74, -0.84], "RPBE": [-0.08, -0.61, -0.71, -0.82]}, "agreement": "The functionals agree on the sign at 300 °C, where they differ by up to 0.25 eV, or 31% of its mean size."}, "H2": "none"}, "decomposition_in_the_gas": {"method": "Single points in Gaussian bases in our DFT code, on PBE0-D3(BJ) structures, for the single steps that a search with the learned potential OrbMol-v2 found likeliest. Saddles have transition-state theory's rates, and bonds that break without one a ceiling, from rejoining at every collision. The rates are for 10 Pa of the vapour in 100 Pa of N2, and are forward ones alone, so less is lost where the products rejoin. Surfaces, chains and routes of several steps aren't counted, and can be far faster. Against 5 measured rates of silanes' and aluminium alkyls' eliminations at high pressure, the rates were off by a mean factor of 18.1 in ωB97M-V, 19.8 in PBE0-D3(BJ) and 86.0 in r²SCAN-D4. As free-energy barriers, in ωB97M-V, 8 differences between them of over 0.2 eV (0.68 on average) were 29% off, and 100% had the right sign. So ωB97M-V missed our pass mark (tenfold, with differences under 50% off and 85% right in sign). No transition metal's rate was checked, nor the slowing at low pressure. These rates aren't in the simulation.", "Ti(N(CH3)2)3Cp": {"fastest_at_400_°C": "Ti(N(CH3)2)3Cp → Ti(CH3NCH2)(N(CH3)2)Cp + HN(CH3)2", "log10 of the calculated channels' forward rate per second at 200, 300 and 400 °C": {"ωB97M-V": [-1.6, 0.9, 2.6], "PBE0-D3(BJ)": [-0.1, 2.1, 3.7], "r²SCAN-D4": [-0.2, 2.0, 3.6], "ωB97M(2)": [-1.1, 1.2, 2.9], "CCSD(T)": [-1.4, 1.0, 2.8]}}, "SiH4": {"fastest_at_400_°C": "SiH4 → SiH2 + H2", "doubts": ["This molecule is one of the check's. At 837 °C and high pressure, ωB97M-V's rate for single molecules is 7.4 times too slow."], "log10 of the calculated channels' forward rate per second at 200, 300 and 400 °C": {"ωB97M-V": [-13.9, -9.4, -6.3], "PBE0-D3(BJ)": [-14.8, -10.2, -6.9], "r²SCAN-D4": [-15.2, -10.5, -7.2], "ωB97M(2)": [-14.9, -10.2, -7.0], "CCSD(T)": [-14.4, -9.8, -6.7]}}, "H2": {"fastest_at_400_°C": "H2 → 2 H", "log10 of a ceiling on the calculated channels' forward rate per second at 200, 300 and 400 °C": {"ωB97M-V": [-39.8, -31.6, -25.8], "PBE0-D3(BJ)": [-38.0, -30.1, -24.5], "r²SCAN-D4": [-39.4, -31.3, -25.6], "ωB97M(2)": [-39.8, -31.6, -25.8], "CCSD(T)": [-40.2, -31.9, -26.1]}}}}, "simulated_growth": {"about": "Simulated every 25 °C. Growth is the metal's atoms a nm² in the last cycle, and counts from 0.15. It's unlimited, as in chemical vapour deposition, if it's over 30 or if a dose of the precursor by itself still deposits over a quarter as much after 200 to 1,900 s of it, on the shared steps, which lack any traps or routes that this cycle's add. That deposit may then still be changing, by tenfold or more. What one reactant deposits otherwise is named at about that share, and etching is a net loss of the metal. Such rates assume an endless supply of gas. Self-limited growth needn't be saturated, since the cycle may clear the residues that stop a reactant by itself. A window is where growth is self-limited, the metal's share of the deposit is within 9 at.% of the film's, the precursor doesn't go on depositing with its residues, and no foreign solid is named. One is named only if it's favoured at the end of every dose (in unlimited growth, of the precursor's), among the elements and the incomplete set of compounds, nearly all binary, that were calculated. The face also has to hold over one atom a nm² of each of its foreign elements, even if only in whole ligands, so a solid may be favoured within a window too. Of several, the one that gains most for each of its atoms is named, though another may be more stable. All four functionals put every checked deposition from a halide, a carbonyl or RuO4 too far uphill, by about half of its enthalpy's mean size, so a lack of growth, or etching, may be false even where they agree.", "doubt": "The precursor's carbon has no sink in the model's main runs, so any that stays shuts the face, and limits the growth by assumption. A lack of deposition by the precursor alone, or a window's upper end, is therefore no sign that it's stable. In the other limit, if its carbon can also become graphite with no barrier, which may be too easy, the precursor alone first goes on depositing at 400 °C in rev-vdW-DF2. Only bare C atoms and chains become graphite, so any other fragments can jam the face, and delay that by over 100 K. At 350 to 375 °C in optB88-vdW the cycles don't settle, but swing, and their mean is given. Such swings need the model's uniform layer, and may not be real.", "rev-vdW-DF2": {"outcomes": {"50 to 125 °C": "no growth of TiSi, with solid SiC favoured", "150 °C": "no growth of TiSi, with solid Si3N4 favoured", "175 to 200 °C": "no growth of TiSi, with solid SiC favoured", "225 to 250 °C": "no growth of TiSi, with solid Si3N4 favoured", "275 to 325 °C": "no growth of TiSi, with solid SiC favoured", "350 to 425 °C": "no growth of TiSi, with solid Si3N4 favoured", "450 to 475 °C": "self-limited growth, off the film's composition, with solid SiC favoured", "500 to 650 °C": "self-limited growth, off the film's composition"}, "°C": [100, 150, 200, 250, 300, 350, 400], "Ti in a cycle": [0, 0, 0, 0.0059, 0.023, 0.016, 0.032], "Si in a cycle": [0, 0.008, 0, 0.012, 0.046, 0.031, 0.064], "Ti from the precursor alone, with no sink for its carbon": [0, 0, 0.0082, 0, 0, 0, 0], "Ti from the precursor alone, if its residues can form solids, and its carbon graphite, with no barrier": [0, 0, 0.012, 0.024, 0.072, 0.084, 0.17], "still_changing_in_the_last_cycle": "275 to 350 °C", "C left in broken ligands by its first dose": [7.8, 9.0, 8.7, 9.1, 7.9, 7.9, 6.9], "at_400_°C_where_the_cycles_give_no_growth": {"left_on_each_nm2": {"Si*": 15, "N*": 4.0, "C2*": 0.068}, "most_limiting_step": "Ti(N(CH3)2)3(Cp)* → Ti(cyclo[CCHCHCHCH])(N(CH3)2)3* + H*, in the dose and purge of Ti(N(CH3)2)3Cp. Its barrier on the bare face is 0.47 eV. Made ten times faster both ways, it raises the growth a few cycles later from 0.032 to 0.075, the most of 36 tried that pile up no residue. Over the last 20 of 200 more cycles the mean growth is 0.084 with that haste, and 0.032 without."}}, "r²SCAN+rVV10": {"outcomes": {"50 °C": "no growth of TiSi, with solid Si3N4 favoured", "75 to 100 °C": "no growth of TiSi, with solid SiC favoured", "125 to 500 °C": "no growth of TiSi, with solid Si3N4 favoured", "525 to 550 °C": "self-limited growth, off the film's composition, with solid Si3N4 favoured", "575 to 650 °C": "self-limited growth, off the film's composition"}, "°C": [100, 150, 200, 250, 300, 350, 400], "Ti in a cycle": [0, 0, 0, 0, 0.0074, 0.0059, 0.014], "Si in a cycle": [0, 0, 0, 0, 0.015, 0.012, 0.028], "Ti from the precursor alone, with no sink for its carbon": [0, 0, 0.015, 0, 0, 0, 0], "Ti from the precursor alone, if its residues can form solids, and its carbon graphite, with no barrier": [0, 0, 0.015, 0.0086, 0.024, 0.023, 0.019], "still_changing_in_the_last_cycle": "300 to 325 °C", "C left in broken ligands by its first dose": [6.7, 7.0, 8.7, 7.8, 8.0, 7.8, 7.2], "at_400_°C_where_the_cycles_give_no_growth": {"left_on_each_nm2": {"Si*": 15, "N*": 5.2}, "most_limiting_step": "Ti(N(CH3)2)3(Cp)* → Ti(cyclo[CCHCHCHCH])(N(CH3)2)3* + H*, in the dose and purge of Ti(N(CH3)2)3Cp. Its barrier on the bare face is 0.65 eV. Made ten times faster both ways, it raises the growth a few cycles later from 0.013 to 0.076, the most of 36 tried that pile up no residue. Over the last 20 of 200 more cycles the mean growth is 0.079 with that haste, and 0.012 without."}}, "optB88-vdW": {"outcomes": {"50 to 350 °C": "no growth of TiSi, with solid SiC favoured", "375 to 425 °C": "no growth of TiSi, with solid Si3N4 favoured", "450 to 475 °C": "self-limited growth, off the film's composition, with solid Si3N4 favoured", "500 to 650 °C": "self-limited growth, off the film's composition"}, "°C": [100, 150, 200, 250, 300, 350, 400], "Ti in a cycle": [0, 0, 0, 0, 0.0087, 0.045, 0.063], "Si in a cycle": [0, 0, 0, 0.0075, 0.017, 0.091, 0.13], "Ti from the precursor alone, with no sink for its carbon": [0, 0, 0.028, 0, 0, 0, 0], "Ti from the precursor alone, if its residues can form solids, and its carbon graphite, with no barrier": [0, 0, 0.029, 0.019, 0.58, 0.49, 0.94], "still_changing_in_the_last_cycle": "175 and 325 °C", "where_the_layer_swings_from_cycle_to_cycle_so_that_the_last_ones'_mean_is_given": "350 to 375 °C", "C left in broken ligands by its first dose": [7.9, 8.8, 8.8, 8.9, 9.4, 9.0, 7.4], "at_400_°C_where_the_cycles_give_no_growth": {"left_on_each_nm2": {"Si*": 14, "N*": 3.6, "C2*": 0.44}, "most_limiting_step": "Ti(N(CH3)2)3(Cp)* → Ti(cyclo[CCHCHCHCH])(N(CH3)2)3* + H*, in the dose and purge of Ti(N(CH3)2)3Cp. Its barrier on the bare face is 0.58 eV. Made ten times faster both ways, it raises the growth a few cycles later from 0.063 to 0.19, the most of 37 tried that pile up no residue. Over the last 20 of 200 more cycles the mean growth is 0.22 with that haste, and 0.062 without."}}, "RPBE": {"outcomes": {"50 to 650 °C": "no growth of TiSi"}, "°C": [100, 150, 200, 250, 300, 350, 400], "Ti in a cycle": [0, 0, 0, 0, 0, 0, 0], "Si in a cycle": [0, 0, 0, 0, 0, 0, 0], "Ti from the precursor alone, with no sink for its carbon": [0, 0, 0, 0, 0, 0, 0], "Ti from the precursor alone, if its residues can form solids, and its carbon graphite, with no barrier": [0, 0, 0, 0, 0, 0, 0], "C left in broken ligands by its first dose": [0, 0, 0, 0, 0, 0, 0], "at_400_°C_where_the_cycles_give_no_growth": {"left_on_each_nm2": {"Si*": 14}}}, "rev-vdW-DF2, if every adsorbate crowds every other": {"50 to 125 °C": "no growth of TiSi", "150 to 175 °C": "no growth of TiSi, with solid SiC favoured", "200 °C": "no growth of TiSi, with solid Si3N4 favoured", "225 to 250 °C": "no growth of TiSi, with solid SiC favoured", "275 to 375 °C": "no growth of TiSi, with solid Si3N4 favoured", "400 to 650 °C": "no growth of TiSi"}}, "one_simulated_cycle": {"about": "Cycle 100 of rev-vdW-DF2's simulation at 450 °C, on each nm². Only the largest amounts are given.", "doses": [{"dose": "Ti(N(CH3)2)3Cp", "gases_given_off_less_taken_up": {"H2(g)": 1.9, "Ti(N(CH3)2)3Cp(g)": -0.17, "HCN(g)": 0.044, "CH3NCH2(g)": 0.017}, "left_after_its_purge": {"Si*": 15, "N*": 2.5, "C2*": 1.9}, "change_in_solids": {"TiSi2(s)": 0.17}}, {"dose": "SiH4", "gases_given_off_less_taken_up": {"H2(g)": 0.65, "SiH4(g)": -0.35, "HCN(g)": 0.09, "N2(g)": 0.0056}, "left_after_its_purge": {"Si*": 15, "N*": 2.4, "C2*": 1.9}, "change_in_solids": {}}, {"dose": "H2", "gases_given_off_less_taken_up": {"H2(g)": -2.0, "CH4(g)": 0.64, "HCN(g)": 0.35, "C2H4(g)": 0.2, "C2H2(g)": 0.14, "CpH(g)": 0.013}, "left_after_its_purge": {"Si*": 15, "N*": 2.0, "C2*": 1.0}, "change_in_solids": {}}]}, "simulated_window_up_to_400_°C": {"rev-vdW-DF2": "none", "r²SCAN+rVV10": "none", "optB88-vdW": "none", "RPBE": "none", "agreement": "No functional has one.", "rev-vdW-DF2, if every adsorbate crowds every other": "none"}}